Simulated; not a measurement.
{"film": "amorphous InGaZnO₄ of low density (5.53 g/cm³)", "defect": "an oxygen vacancy", "method": "Plane-wave PAW DFT in VASP 6.6.1, with the potentials In_d, Ga_d_GW, Zn, O and H, at 450 eV, in a periodic amorphous cell of about 72 metal atoms, made self-consistent at the one k-point (¼, ¼, ¼). Each run begins with a rough one in PBEsol, which in a charged cell gives a BRMIX warning, as it starts from neutral atoms. Every run is a single point at a structure that r²SCAN relaxed in our DFT code, in a cell that a learned potential had quenched. A defect's structure is a minimum from a search about one site. It needn't be the lowest there, nor its charge the stable one. The cell has one defect for about 100 O, and a uniform background cancels any charge. Its O are matched to the perfect film's by the least movement, which also names any vacant site, and a distance from the defect is from the nearest of that site and its H. r²SCAN and LAK are meta-GGAs, and HSE06 is a screened hybrid. A shift is a core electron's binding energy, as XPS sees it, less its element's mean in the perfect cell. An initial-state shift has no hole, and is that of the depth of r²SCAN's 1s level, for the metals too. A shift with the hole comes from the cost in total energy of taking an electron from one atom's O 1s, In 3d, Ga 2p or Zn 2p shell and out of the cell, while the valence electrons relax, without spin, and the atoms and the other core electrons are held. That cost less the 1s level's depth is set against its mean over eight O, or two atoms of that metal, drawn at random from the perfect cell, and the difference is added to the initial-state shift. A defect's cell is aligned with the perfect one on the levels of the half of the atoms that lie furthest from the defect. The atoms described are any hydroxyl's O, the nearest metal to any H on metal and, where electrons are trapped, the nearby metal or pair of metals whose spheres gain most s electrons in r²SCAN. Beside an H, those must also match the metals that hold the electrons in our DFT code. If that leaves no O or no metal, the most changed one is added, which is that within 4 Å whose 1s level the defect moves most, up or down. In, Ga and Zn count as bonded to O within 2.65, 2.35 and 2.5 Å, and to H within 2.45, 2.2 and 2.25, and H to O within 1.3.", "film's_making": "The film is modelled by 8 cubic, periodic and stoichiometric cells of 168 atoms, with no surface and no hydrogen of their own. A learned potential cooled each from a melt, at 10 K/ps from 1,900 to 700 K, in a swollen box that it then released, which left it less dense, with wider voids. r²SCAN relaxed the cells to zero pressure, though a cube keeps a shear stress of about 1 GPa, and aged them: it put a vacancy (neutral, and +2) or a proton at each O, or a hydride beside each metal atom, relaxed, undid that and relaxed again, and kept any form that was over 0.04 eV lower with no O–O or metal–metal bond. A wider search can still find lower ones. A sputtered or ALD film isn't made so, and its structure may differ.", "known_errors": "An initial-state shift can have the wrong sign beside a defect: in our first 450 or so defects, r²SCAN's hole added 0.4 to 1.0 eV at a hydroxyl, and took 0.3 to 1.0 eV from a metal with trapped electrons, 0.2 ± 0.1 from a hydride's metal and 0.1 ± 0.2 from an O beside a vacancy. Beside a charged defect that was alone, with no free carriers, the shifts would be roughly 0.2 eV higher for each positive charge and lower for each negative one, which can be 100% of them, and that isn't added. The few drawn atoms leave the zero of the shifts with a hole unsure by about 0.04 eV, or 8% of a shift of 0.5 eV. In five defects' cells, a cutoff of 600 eV or four k-points moved r²SCAN's shifts by at most 0.01 eV, or 2% of their mean size. Between gases, such shifts were within about 5% of those of PySCF with all electrons, though each metal had only two or three gases. No larger cell was tried, and no second code has repeated a film.", "lab_check": "Against hydroxyls' measured O 1s shifts in eight crystalline hydroxides and oxyhydroxides, r²SCAN's were 14% (0.16 eV) off on average, mostly too small, which passes our bar of 25%. LAK's and HSE06's were 12% off. In amorphous InGaZnO₄, ZnGa₂O₄ and ZnAl₂O₄, seven separations of O 1s from a metal's line, less the same in that metal's own oxide, were 92% (0.23 eV) off in r²SCAN, which misses that bar, though the sources themselves scatter by 0.1 to 0.3 eV. The shifts of metal–metal bonds in GaSe and InSe had the right sign and were 33% too small, but are too few for a test. No shift at a vacancy or a hydride was checked.", "series": "XPS shifts: oxygen vacancies in amorphous InGaZnO₄ of low density (5.53 g/cm³)", "cell": {"name": "cell 4, site 86", "atoms_with_no_defect": "In24 Ga24 Zn24 O96", "side_Å": 13.16, "film's_density_g/cm³": 5.53}, "charge": "0", "metals_about_the_vacant_site_in_the_perfect_film": "InGaZn", "atoms_within_4_Å_of_the_defect_or_described_below,_by_their_numbers_in_this_cell,_xyz_in_Å": "the vacant site: 0.00 0.00 0.00; Ga 47: -0.79 -0.66 -1.03; Zn 50: -1.09 0.79 1.11; In 16: 1.12 -1.26 1.18; O 106: 0.84 -1.27 -1.94; O 122: 2.58 -0.11 0.23; O 153: 0.12 -0.12 2.64; Ga 31: 2.33 -0.15 -1.62; O 126: -1.57 0.30 -2.44; O 89: -2.37 1.84 -0.11; O 108: -2.06 -2.06 -0.73; O 165: -2.52 -0.43 1.93; O 166: 1.02 -3.11 0.12; Ga 37: -1.74 2.06 -1.88; O 94: -0.10 2.87 -1.76; O 149: -0.85 2.54 2.14; Ga 32: -3.21 -1.67 0.69; Ga 25: 1.23 -3.12 -1.71; In 6: -1.28 -1.48 3.37; O 78: 2.75 1.43 -2.46", "atoms": [{"line": "O 1s of atom 108", "is": "the most changed O within 4 Å", "neighbours_(and_how_many_O_each_metal_has)": "Ga at 1.87 Å (4 O), Ga at 1.91 Å (3 O), In at 2.12 Å (5 O)", "from_the_defect_Å": 3.0, "in_the_perfect_film": "Ga at 1.86 Å (4 O), Ga at 1.88 Å (4 O), In at 2.13 Å (5 O)", "moved_from_there_Å": 0.05, "initial-state_shift_in_r²SCAN_eV": 0.56, "of_which_the_change_from_the_perfect_film_eV": -0.29, "shift_with_the_hole_eV": {"r²SCAN": 0.56, "LAK": 0.59, "HSE06": 0.57}}, {"line": "Ga 2p of atom 47", "is": "a metal with a share of the trapped electrons", "neighbours": "O at 1.87, 1.91 and 1.96 Å; nearest metal Zn at 2.61 Å", "from_the_defect_Å": 1.46, "in_the_perfect_film": "O at 1.81, 1.83, 1.86 and 1.90 Å; nearest metal Ga at 3.06 Å", "moved_from_there_Å": 0.4, "s_electrons_gained_in_r²SCAN": 0.1, "initial-state_shift_in_r²SCAN_eV": 0.48, "of_which_the_change_from_the_perfect_film_eV": 0.15, "shift_with_the_hole_eV": {"r²SCAN": -0.06, "LAK": -0.05, "HSE06": -0.06}}], "other_atoms_within_4_Å": {"columns": "the atom (and its neighbours), its distance from the defect in Å, its initial-state shift in r²SCAN, and the change in that from the perfect film, in eV", "rows": ["Zn 50 (4 O, was 5 O) 1.74 0.61 0.88", "In 16 (4 O, was 5 O) 2.06 0.67 0.43", "O 106 (Ga3) 2.47 0.86 -0.01", "O 122 (In2Ga) 2.60 0.70 0.20", "O 153 (In3Zn) 2.64 0.30 0.26", "Ga 31 (4 O) 2.84 0.42 -0.05", "O 126 (Ga2Zn) 2.91 0.16 -0.23", "O 89 (GaZn3) 3.00 0.30 0.04", "O 165 (In2GaZn) 3.20 0.23 -0.04", "O 166 (In2Ga) 3.28 0.29 0.10", "Ga 37 (4 O) 3.29 -0.08 -0.06", "O 94 (Ga2Zn) 3.37 -0.36 0.00", "O 149 (In2Zn3) 3.42 0.17 -0.04", "Ga 32 (4 O) 3.69 0.25 -0.09", "Ga 25 (4 O) 3.76 0.49 0.05", "In 6 (5 O) 3.89 -0.04 0.07", "O 78 (GaZn3) 3.95 0.10 0.03"]}, "initial-state_shifts_in_r²SCAN_of_the_cell's_95_O": {"mean_change_from_the_perfect_film_of_the_11_within_4_Å_eV": 0.0, "greatest_eV": {"here": 0.93, "at_the_same_sites_in_the_perfect_film": 0.95}, "number_over_+0.8_eV": {"here": 3, "at_the_same_sites_in_the_perfect_film": 4}}, "mean_seconds_for_one_hole_on_16_vCPUs,_with_the_last_two_starting_from_r²SCAN's_orbitals": {"the start in PBEsol": 304, "r²SCAN": 438, "LAK": 546, "HSE06": 2647}, "run_times": ["r²SCAN ground state, with core levels and field gradients, in VASP, 2 runs (167 to 168 atoms): 605 to 614 s each on 16 vCPUs (AMD EPYC, Intel Xeon).", "single points with a core hole in r²SCAN, then LAK, then HSE06, in VASP, 2 runs (167 atoms): 2,925 to 4,953 s each on 16 vCPUs (AMD EPYC, Intel Xeon).", "LAK ground state, with core levels and field gradients, in VASP (167 atoms): 1,189 s on 16 vCPUs (AMD EPYC).", "HSE06 ground state, with core levels and field gradients, in VASP (167 atoms): 2,973 s on 16 vCPUs (AMD EPYC)."]}